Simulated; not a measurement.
{"formula": "ScAg6Zn8", "space_group": "R-3", "property": "relaxed structure and formation energy", "method": {"name": "r²SCAN", "program": "dft", "known_error": "On alloys and other crystals with few anions or none in our tests, it missed measured formation enthalpies by 0.05 eV per atom and volumes by 1.5% on average. Its competing phases and elements may have used any of our builds. Put on one zero, their energies agreed within 0.13 meV per atom in nine of ten, but about one magnetic run in fifty ended in another state."}, "notes": ["A learned potential took the relaxation's first steps, and DFT finished it. No distortion of lower symmetry was looked for, except any that an order of spins or orbitals brings, so the crystal may be unstable against one.", "The hull is built from a list of measured and predicted phases of these elements, in the same method. Most of those were relaxed by a learned potential and then loosely by DFT, which in a few left the potential's cell as it was.", "In our tests the cohesive energies of 22 transition metals missed by 0.4 eV per atom on average, and a compound carries its elements' errors in proportion.", "The states at the Fermi level are averaged over about 0.1 eV.", "A label such as Zn1 counts that element's sites, in the structure's order.", "The formation energy is relative to hcp Sc (ferromagnetic in r²SCAN, unlike the real metal; the moments lower that metal by about 40 meV per Sc atom), fcc Ag and hcp Zn.", "Our list of phases has no other structure of this formula, so none was compared."], "values": {"formation_energy_eV_per_atom": -0.024, "energy_above_hull_meV_per_atom": 110, "cohesive_energy_eV_per_atom": 2.23, "band_gap_eV": 0.0, "states_at_fermi_level_per_eV_per_atom": 0.29, "unenhanced_sommerfeld_coefficient_mJ_per_K2_per_mol_of_atoms": 0.69, "density_g_per_cm3": 8.11, "volume_Å3_per_atom": 16.59, "magnetic_order": "none", "dimensions_of_bonding": 3, "is_polar": false, "nearest_neighbours_Å": {"Zn–Zn": 2.6, "Ag–Zn": 2.63, "Sc–Ag": 2.92}, "neighbours": {"Sc": "6 Ag at 2.92 Å and 8 Zn (2 at 3.14 and 6 at 3.24 Å)", "Ag": "5 Zn at 2.63 to 3.05 Å, 5 Ag (1 at 2.76, 2 at 2.90 and 2 at 3.00 Å) and 1 Sc at 2.92 Å", "Zn1": "6 Zn (3 at 2.60 and 3 at 2.64 Å), 3 Ag at 2.81 Å and 1 Sc at 3.14 Å", "Zn2": "5 Zn (2 at 2.60, 1 at 2.64 and 2 at 2.65 Å), 4 Ag (3 at 2.63 to 2.69 and 1 at 3.05 Å) and 1 Sc at 3.24 Å"}, "lowest_mixture_of_other_formulas": [{"formula": "Ag2Zn", "space_group": "P-62m", "share_of_atoms": 0.467, "formation_energy_eV_per_atom": -0.038, "structure_is_from": "Alexandria"}, {"formula": "Sc3Zn17", "space_group": "Im-3", "share_of_atoms": 0.444, "formation_energy_eV_per_atom": -0.263, "structure_is_from": "the Materials Project"}, {"formula": "Ag", "share_of_atoms": 0.089}], "energy_above_that_mixture_meV_per_atom": 110}, "structure": {"cell": {"a": 7.566, "c": 15.06}, "sites": [["Sc", "3a", 0, 0, 0], ["Ag", "18f", 0.0324, 0.2354, 0.6409], ["Zn", "6c", 0, 0, 0.2088], ["Zn", "18f", 0.0042, 0.324, 0.1415]], "relaxed_in": "r²SCAN", "before_relaxation": {"source": "a calculated one from the Alexandria database", "space_group": "R-3", "cell": {"a": 7.592, "c": 15.578}, "sites": [["Sc", "3a", 0, 0, 0], ["Ag", "18f", 0.0294, 0.2397, 0.6371], ["Zn", "6c", 0, 0, 0.2173], ["Zn", "18f", 0.0031, 0.319, 0.1381]]}}, "notes_on_the_results": {"notes": ["No lower state came from starting with parallel or opposed spins."]}, "run_times": {"relaxation_and_ground_state": ["The learned potential PET-MAD, first guess at the structure, which DFT may not use (15 atoms): 15 s on 4 vCPUs (Intel Xeon).", "r²SCAN single point, 3 runs (15 atoms): from 29 s (162 k-points, light settings) to 36 s (50 k-points, spin-polarised) on 4 vCPUs (Intel Xeon), summing to 94 s.", "r²SCAN single point, 6 runs: from 11 s (15 atoms, 162 k-points, spin-polarised, light settings) to 47 s (30 atoms, 108 k-points, spin-polarised, light settings) on 16 vCPUs (Intel Xeon), summing to 2.0 min.", "r²SCAN relaxation, 2 runs (15 atoms, 5 steps): 27 s (162 k-points) and 45 s (448 k-points) on 16 vCPUs (Intel Xeon).", "r²SCAN single point with band energies (15 atoms, 6×6×6 k-mesh, bands at 172 k-points): 25 s on 16 vCPUs (Intel Xeon).", "Together these used 66 vCPU-minutes."]}}